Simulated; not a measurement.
{"material": "A free film of monoclinic (P2₁/c) Hf0.5Zr0.5O2 with (100) faces, 4 layers of cations thick, at its crystal's own lattice, bare", "series": ["A free film of Hf0.5Zr0.5O2 with faces that come from the fluorite cube's {100}, 4 layers of cations thick, at its crystal's own lattice, bare. What changes is the phase and its face.", "A free film of monoclinic (P2₁/c) Hf0.5Zr0.5O2 with (100) faces, at its crystal's own lattice, bare. What changes is the thickness.", "A free film of a compound in the phase monoclinic (P2₁/c) with (100) faces, 4 layers of cations thick, at its crystal's own lattice, bare. What changes is the compound."], "method": "Plane-wave PAW DFT in VASP 6.6.1, with static nuclei and a 600 eV cutoff, on a neutral periodic film of Hf4Zr4O16 with 14 Å of vacuum and a dipole correction. It was cut from the crystal's r²SCAN+rVV10 structure (indexed on a cell of 5.107, 5.209 and 5.268 Å at 90.0°, 99.2° and 90.0°), with a face of 5.209 × 5.268 Å at 90.0°. Hf and Zr fill alternate planes, which cross the film. Energies are on a 2×2 k-mesh that is shifted off Γ. Levels are on a 2×2 one with Γ, which can miss a band's edge, and so are HSE06's energies, as differences from r²SCAN+rVV10's. One-shot HSE06 is HSE06's energy and levels on r²SCAN+rVV10's orbitals, without self-consistency. There is no vibrational energy, substrate or electrode. The learned potential PET-MAD, with an electrostatic term of ours, relaxed 162 arrangements of a face on 1 cut between the layers of cations, with the inside held, and then 21 whole films. It also relaxed 4 starts made from the forms that like films take at another thickness or strain, in a smaller cell or in a like compound, or from its own with Hf and Zr exchanged. With steps from PET-MAD, r²SCAN+rVV10 relaxed 3 structures, and this is the lowest that keeps the phase. The others ended +0.11 and +0.22 eV from it. No larger cell was searched, and no other phase unless this film or a like one fell into it. Every atom was free, with no symmetry. The other functionals' values are single points on that structure and on its crystal's. By our own marks, a film keeps its phase if at most a twentieth of its middle layers' bonds break, as few are new, and as vectors they lie within 0.42 Å of the crystal's on average. A bond that moves by over 1.2 Å counts as broken.", "known_errors": ["r²SCAN+rVV10's bare surface energies, as means over Wulff shapes, against 17 measured on oxides, nearly all by calorimetry on powders: 28% off on average (our mark is 25%), and 7 are too large in size; the changes between them are 79% off (mark 50%), and 37 of 49 go the right way. This missed our marks. The measurements disagree too: monoclinic ZrO2 has 3.45 J/m² by its heat of solution (Radha et al., 2009), and 1.93 by that of adsorbing water (Drazin and Castro, 2015).", "r²SCAN+rVV10's shifts of the outer atoms, against 18 from diffraction on TiO2, Al2O3, MgO and ZnO: 64% off on average (our mark is 40%), and 12 are too large in size; 16 of 18 have the right sign. This missed our marks.", "The crystals' ionisation energies in HSE06, one-shot or self-consistent, against 9 from photoemission on oxides and GaN: 7% off on average (our mark is 10%), and 3 are too large in size; the changes between them are 71% off (mark 50%), and 24 of 27 go the right way. This missed our marks.", "A search with twice the effort, from another seed, found a lower form, by over 0.02 J/m², in 0 of 40 bare films that keep their phase. The largest gain was 0.00 J/m², or 0% of their mean surface energy.", "The records give the forms so found, but a film with no such start may have missed as much.", "In PBEsol, Quantum ESPRESSO's energies for each area differ from VASP's by 1.1% on average, in 82 of our bare films.", "On average over the 306 of our bare Hf0.5Zr0.5O2 films that had both, one-shot HSE06 differs from self-consistent HSE06 by 0.2% in the energy for each area, +0.05 eV (+0.6%) in the ionisation energy and +0.13 eV (+2.4%) in the gap."], "thickness_at_the_crystal's_density_nm": 1.01, "r²SCAN+rVV10_phase": "Of the 44 bonds that its middle has as cut, it has broken 0, and it has made 0 new. As vectors they lie 0.12 Å from the crystal's. The coordination there is 6.7. So it keeps its phase.", "energies": {"about": "The film's energy over that of its crystal, for the area of its two faces, so it's their mean.", "surface_energy_J_per_m2": {"r²SCAN+rVV10": 2.054, "r²SCAN": 1.829, "PBEsol": 1.69, "LDA": 1.91, "one-shot HSE06": 1.711, "HSE06": 1.708, "spread_as_percent_of_the_main_value": 18}, "the_compound's_usual_phase": "monoclinic (P2₁/c)", "the_film's_energy_over_that_phase's_crystal_meV_per_cation": {"r²SCAN+rVV10": 879.6, "r²SCAN": 783.2, "PBEsol": 723.8, "LDA": 818.0, "one-shot HSE06": 732.7, "HSE06": 731.3}}, "r²SCAN+rVV10_stress": {"about": "The film's stress beyond its crystal's, as the mean of its two faces. It's positive where a face would shrink, and x is along the cell's first axis.", "surface_stress_N_per_m": {"xx": 0.67, "yy": -0.59, "xy": 0.0}}, "levels_eV": {"the_top's_vacuum_over_the_bottom's": {"r²SCAN+rVV10": 0.0, "r²SCAN": 0.0, "PBEsol": 0.0, "LDA": 0.0, "HSE06": 0.0}, "about_the_edges": "Against the vacuum beside each face. The film's own edges are its last filled and first empty levels, wherever in the film they lie. The crystal's edges are those of the bulk, placed by the mean potential at the middle layers' cations, so they leave out surface states and confinement.", "the_film's_own_edges": {"r²SCAN+rVV10": {"top": {"ionisation_energy": 7.54, "electron_affinity": 3.52}, "bottom": {"ionisation_energy": 7.54, "electron_affinity": 3.52}, "gap": 4.02}, "one-shot HSE06": {"top": {"ionisation_energy": 8.28, "electron_affinity": 3.08}, "bottom": {"ionisation_energy": 8.28, "electron_affinity": 3.08}, "gap": 5.2}, "HSE06": {"top": {"ionisation_energy": 8.26, "electron_affinity": 3.18}, "bottom": {"ionisation_energy": 8.26, "electron_affinity": 3.19}, "gap": 5.07}}, "the_crystal's_edges": {"r²SCAN+rVV10": {"top": {"ionisation_energy": 7.83, "electron_affinity": 3.57}, "bottom": {"ionisation_energy": 7.83, "electron_affinity": 3.57}, "gap": 4.27}, "one-shot HSE06": {"top": {"ionisation_energy": 8.57, "electron_affinity": 3.12}, "bottom": {"ionisation_energy": 8.57, "electron_affinity": 3.12}, "gap": 5.45}, "HSE06": {"top": {"ionisation_energy": 8.58, "electron_affinity": 3.22}, "bottom": {"ionisation_energy": 8.58, "electron_affinity": 3.22}, "gap": 5.35}}}, "r²SCAN+rVV10_structure": {"about": "Coordinations are Hoppe's effective ones, with their weighted bond lengths. An anion's charge is Bader's, with its hydrogens'. A face's anions are those down to 1.2 Å under its outer layer of cations.", "space_group_within_0.05_A": "P2_1", "its_cut_leaves_two_like_faces": true, "the_crystal": {"coordination": 6.7, "bond_A": 2.134, "bader_charge_e": 2.66, "anions": ["4 O on 3 cations at 2.09 Å, -1.31 e", "4 O on 4 cations at 2.20 Å, -1.36 e"]}, "layers_of_cations_from_the_top": {"coordination": [5.2, 6.7, 6.7, 5.2], "bond_A": [2.078, 2.13, 2.13, 2.078], "bader_charge_e": [2.57, 2.65, 2.65, 2.57]}, "spacings_between_them_A": [2.198, 2.801, 2.198], "their_changes_from_the_crystal's_percent": [-2.3, 0.4, -2.3], "each_face's_anions_and_any_foreign_ones_inside": {"top": ["2 O on 2 cations at 1.97 Å, -1.21 e", "2 O on 4 cations at 2.23 Å, -1.38 e"], "bottom": ["2 O on 2 cations at 1.97 Å, -1.21 e", "2 O on 4 cations at 2.23 Å, -1.38 e"]}, "cell_A": [[5.209, 0.0, 0.0], [0.0, 5.268, 0.0], [0.0, 0.0, 23.3]], "fractional_positions": {"O": "0.8148 0.2052 0.6988; 0.6749 0.7037 0.6983; 0.2647 0.1572 0.6222; 0.2412 0.6518 0.6220; 0.7459 0.1281 0.5928; 0.7610 0.6246 0.5926; 0.1565 0.0466 0.5167; 0.3438 0.5446 0.5159; 0.8439 0.3944 0.4840; 0.6567 0.8922 0.4833; 0.2610 0.3142 0.4074; 0.2458 0.8108 0.4072; 0.7411 0.2871 0.3780; 0.7646 0.7817 0.3778; 0.1749 0.2353 0.3017; 0.3146 0.7338 0.3012", "Zr": "0.9290 0.9011 0.6564; 0.4500 0.8849 0.5601; 0.9500 0.0540 0.4399; 0.4289 0.0379 0.3435", "Hf": "0.5692 0.4011 0.6524; 0.0531 0.3841 0.5601; 0.5531 0.5548 0.4399; 0.0691 0.5378 0.3476"}}, "run_times": ["a crystal's r²SCAN+rVV10 relaxation in VASP, with steps from PET-MAD (12 atoms): 255 s on 16 vCPUs (AMD EPYC).", "a search of the faces with the learned potential PET-MAD, 2 runs (24 atoms): 137 to 251 s each on 16 vCPUs (Intel Xeon).", "a film's r²SCAN+rVV10 relaxation in VASP, with steps from PET-MAD, 3 runs (24 atoms): 250 to 413 s each on 16 vCPUs (Intel Xeon).", "relaxations with the learned potential PET-MAD (24 atoms): 20 s on 8 vCPUs (AMD EPYC).", "a film's single points in VASP, in r²SCAN+rVV10, r²SCAN, PBEsol and the LDA, with Bader's charges by critic2 (24 atoms): 313 s on 16 vCPUs (AMD EPYC).", "a film's one-shot HSE06 single point in VASP, after one in r²SCAN+rVV10 (24 atoms): 273 s on 16 vCPUs (AMD EPYC).", "a film's HSE06 single point in VASP, after one in r²SCAN+rVV10 (24 atoms): 1,095 s on 16 vCPUs (Intel Xeon).", "a crystal's single points in VASP, in r²SCAN+rVV10, r²SCAN, PBEsol and the LDA, with Bader's charges by critic2 (12 atoms): 189 s on 8 vCPUs (AMD EPYC).", "a crystal's one-shot HSE06 single point in VASP, after one in r²SCAN+rVV10, 2 runs (12 atoms): 116 to 210 s each on 8 vCPUs (AMD EPYC).", "a crystal's HSE06 single point in VASP, after one in r²SCAN+rVV10 (12 atoms): 523 s on 16 vCPUs (Intel Xeon).", "a crystal's single points in VASP, in r²SCAN+rVV10, r²SCAN, PBEsol and the LDA, with Bader's charges by critic2 (12 atoms): 322 s on 16 vCPUs (AMD EPYC).", "a crystal's HSE06 single point in VASP, after one in r²SCAN+rVV10 (12 atoms): 929 s on 32 vCPUs (AMD EPYC)."]}